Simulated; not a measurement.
{"formula": "LiI", "space_group": "Fm-3m", "property": "an insulator's onset of absorption, refractive index and limiting solar efficiency", "method": {"name": "an absorption spectrum, starting from the crystal as relaxed in r²SCAN+rVV10", "program": "dft", "settings": {"gap": "G0W0", "wavelength": 589, "thickness": 500}, "run_in": "r²SCAN+rVV10", "by_quantity": ["optical gap: r²SCAN+rVV10 with independent particles and G₀W₀'s gap, where absorption reaches 1 per μm", "band gap: G₀W₀ from r²SCAN", "birefringence: r²SCAN+rVV10 with independent particles and G₀W₀'s gap, at 589 nm; in size", "birefringence: r²SCAN+rVV10 with independent particles and G₀W₀'s gap, at long wavelengths; in size", "electronic permittivity: r²SCAN+rVV10 with independent particles and G₀W₀'s gap", "refractive index: r²SCAN+rVV10 with independent particles and G₀W₀'s gap, at 589 nm", "refractive index: r²SCAN+rVV10 with independent particles and G₀W₀'s gap, at long wavelengths"], "in_general": "Direct transitions are summed as independent particles, usually on r²SCAN's bands, and all are moved by one shift, to the chosen method's least direct gap. Excitons, local fields, phonons and spin–orbit coupling are left out. Abbe numbers are typically a quarter too high, and absorption near the edge is often only half the measured. The DFT code gives the shifted dielectric function and the gap's transitions, from few k-points, since it interpolates by k·p theory. Our own scripts work out the absorption, indices, Kane energy and a film's limiting efficiency under NREL's ASTM G173 spectrum.", "caveats": ["A shift to G₀W₀'s gap, with no excitons to draw the absorption back down, tends to make the index and its dispersion too low, most where the gap is wide."]}, "notes": ["A shift to G₀W₀'s gap, with no excitons to draw the absorption back down, tends to make the index and its dispersion too low, most where the gap is wide. Our tests of the index and the Abbe number were with HSE06's gap."], "structure": {"cell": {"a": 5.964}, "sites": [["Li", "4a", 0, 0, 0], ["I", "4b", 0.5, 0.5, 0.5]], "relaxed_in": "r²SCAN+rVV10", "starting_structure": "a measured one from the Crystallography Open Database"}, "values": {"photon_energy_at_which_absorption_reaches_1_per_μm_in_eV": 6.56, "height_of_the_onset_of_absorption_above_the_band_gap_in_eV": 0.01, "Kane_energy_of_the_transition_across_the_least_direct_gap_in_eV": 13.97, "spread_of_the_onset_of_absorption_between_polarisations_in_eV": 0, "absorption_coefficient_at_589_nm_in_per_μm": 0, "limiting_solar_efficiency_of_a_film_500_nm_thick_in_%": 0, "refractive_index_at_589_nm": 1.97, "refractive_index_at_589_nm_if_that_lies_below_the_direct_gap": 1.97, "long-wave_refractive_index_by_independent_particles": 1.93, "electronic_permittivity_by_independent_particles": 3.72, "birefringence_at_589_nm": 0, "birefringence_at_589_nm_if_that_lies_below_the_direct_gap": 0, "long-wave_birefringence_by_independent_particles": 0, "Abbe_number": 34.0, "band_gap_by_G₀W₀_to_which_the_spectrum_is_moved_in_eV": 6.54}, "notes_on_the_results": {"notes": ["Optical spectrum by independent particles, in the DFT code with r²SCAN+rVV10, without excitons, local fields, phonons or spin–orbit coupling. Every transition is moved up by 1.35 eV, which makes the least direct gap the same as in G₀W₀ from r²SCAN, 6.54 eV. That is also its band gap.", "The transition across r²SCAN+rVV10's least direct gap, at Γ, is allowed: its Kane energy 2|p|²/m is 13.97 eV, as a mean over polarisations. That is summed over the 3 transitions within about 0.03 eV of the lowest.", "Averaged over polarisations, absorption reaches 1 per μm (10⁴ cm⁻¹) at 6.56 eV, which is 0.01 eV above the band gap of 6.54 eV, and 10 per μm at 6.91 eV. At 589 nm (2.10 eV) there is none.", "Up to 14 eV, the mean ε₂ has peaks of 17 at 7.9 eV and 10 at 8.7 eV.", "With the ions held, the mean permittivity is 3.72 in the static limit, for a long-wave index of 1.93. At 589 nm the refractive index is 1.97. The index rises by 0.0285 from 656 to 486 nm, for an Abbe number of 34.0.", "So wide a gap takes little sunlight: a film 500 nm thick would have a limiting efficiency of 0.0%."]}, "run_times": {"this_calculation": ["G₀W₀@r²SCAN quasiparticle energies with their ground state, 6 runs (2 atoms): from 7 s (2×2×2 k-mesh, 130 bands, 100 eV screening cutoff) to 7.5 min (2×2×2 k-mesh, 1,780 bands, 600 eV screening cutoff) on 4 vCPUs (Intel Xeon), summing to 11 min.", "r²SCAN+rVV10 single point with independent-particle optics, 2 runs (2 atoms, 7×7×7 k-mesh): 3 s (1 k-point for the optics, 7 empty bands) and 5 s (11 empty bands) on 4 vCPUs (Intel Xeon).", "Together these used 46 vCPU-minutes."]}}